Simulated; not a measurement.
{"material": "amorphous C₅₃H₄₇ at 1.947 g/cm³", "nominal_atomic_percent": {"C": 53.0, "H": 47.0}, "how_its_cells_were_made": "Learned potentials (NEPs) cooled 6 melts of about 149 atoms (starting temperature 4000 K) at 8.8 to 35 K/ps, at the stated density. Of several coolings of each, the amorphous one of lowest energy was annealed by the learned potential PET-MAD. The amorphous ones were 5 from NEP89. VASP, in r²SCAN+rVV10 without spin, then relaxed each glass's atoms at 0 K. Springs hindered gas molecules from forming while it was hot. The density is an input. So fast a quench leaves far more dangling bonds than a real film has, and the composition may really crystallise or unmix.", "remarks": ["Some of these results are doubtful; see the notes after them."], "cell": "Number 5 of 5. One cell's values scatter about the glass's.", "atoms_in_the_cell": {"C": 79, "H": 70}, "structure": {"method": "A learned potential's quench, last relaxed in r²SCAN+rVV10 by our DFT code.", "cubic_cell_side_angstrom": 9.544, "positions_angstrom": {"C": [[2.36, 8.52, 4.76], [8.93, 4.39, 5.73], [9.21, 3.06, 8.78], [4.9, 7.65, 0.71], [2.82, 8.56, 6.09], [3.32, 1.22, 0.18], [0.84, 0.2, 6.17], [8.01, 3.91, 8.79], [0.11, 6.78, 6.13], [9.06, 1.17, 2.63], [3.04, 5.1, 4.58], [0.97, 1.12, 2.21], [8.91, 2.26, 3.63], [8.05, 0.21, 0.45], [8.86, 7.3, 2.32], [9.26, 8.08, 5.4], [5.46, 5.75, 5.82], [5.87, 5.01, 4.61], [6.15, 0.9, 1.59], [2.89, 7.74, 2.37], [2.16, 5.46, 3.38], [7.04, 1.95, 1.67], [7.82, 7.48, 3.36], [5.76, 3.54, 4.83], [5.72, 5.42, 9.47], [4.88, 1.02, 2.11], [1.78, 8.88, 6.95], [4.86, 0.29, 5.81], [4.64, 5.42, 6.82], [0.93, 4.89, 0.3], [4.44, 3.33, 9.04], [6.68, 3.16, 2.4], [6.38, 7.41, 3.06], [6.68, 3.27, 6.01], [1.04, 1.92, 0.96], [8.0, 5.26, 8.66], [8.1, 3.27, 5.65], [6.87, 6.0, 9.01], [8.33, 8.94, 7.65], [7.08, 7.44, 9.07], [4.45, 1.92, 9.07], [8.64, 5.69, 6.05], [4.25, 8.59, 6.42], [1.62, 8.37, 8.22], [5.53, 1.27, 8.54], [0.87, 3.94, 8.65], [7.82, 4.14, 2.43], [8.07, 7.77, 4.62], [8.36, 1.47, 1.24], [8.93, 9.25, 8.97], [6.69, 1.96, 8.42], [3.73, 0.4, 1.48], [8.92, 9.35, 6.31], [3.27, 4.0, 8.39], [6.78, 3.26, 8.89], [2.3, 2.34, 0.39], [9.11, 3.62, 3.06], [4.76, 6.24, 0.65], [0.68, 8.78, 9.17], [2.09, 3.07, 8.56], [3.85, 5.62, 1.55], [1.34, 1.66, 6.24], [9.39, 2.24, 0.48], [3.7, 4.26, 6.92], [2.46, 7.17, 8.48], [7.3, 8.09, 7.74], [8.02, 0.77, 5.47], [3.72, 8.42, 1.24], [8.49, 2.08, 4.9], [2.99, 6.24, 2.39], [4.62, 2.1, 3.1], [2.55, 4.52, 5.9], [0.92, 8.94, 4.83], [5.93, 2.63, 3.65], [6.72, 9.41, 0.74], [5.62, 4.02, 9.18], [3.2, 8.18, 3.74], [6.12, 8.22, 0.32], [1.98, 1.87, 7.59]], "H": [[6.13, 6.63, 2.36], [6.36, 2.34, 6.44], [7.54, 5.07, 2.91], [7.64, 5.94, 6.35], [9.45, 4.34, 3.78], [2.18, 6.4, 7.77], [8.05, 7.56, 0.02], [4.4, 8.6, 7.5], [8.89, 5.82, 8.45], [1.05, 6.47, 5.69], [5.33, 5.33, 3.72], [0.79, 5.93, 0.04], [5.89, 3.67, 1.83], [1.84, 7.99, 2.17], [5.03, 0.17, 4.74], [6.0, 6.66, 5.95], [1.44, 1.17, 8.21], [2.77, 3.04, 1.09], [3.9, 4.53, 1.59], [0.41, 4.2, 5.46], [0.77, 4.5, 7.72], [7.55, 0.19, 4.68], [5.48, 0.22, 8.33], [5.8, 0.47, 6.29], [0.15, 4.67, 1.01], [1.62, 1.52, 3.0], [4.2, 3.34, 6.63], [4.56, 6.15, 7.61], [7.23, 1.03, 6.14], [6.66, 7.83, 6.92], [2.33, 6.78, 9.48], [8.67, 6.42, 1.7], [4.23, 8.02, 4.03], [7.99, 4.4, 1.39], [2.98, 1.46, 7.49], [1.87, 4.83, 0.83], [3.06, 4.95, 8.86], [1.26, 0.08, 2.06], [2.04, 3.59, 5.74], [2.04, 1.79, 5.41], [4.23, 1.17, 5.96], [8.66, 0.24, 2.99], [6.91, 5.26, 4.45], [9.16, 2.39, 7.92], [3.74, 4.4, 4.16], [2.9, 0.45, 9.08], [2.93, 0.54, 2.18], [6.02, 8.36, 2.69], [4.76, 7.73, 6.02], [8.87, 8.16, 1.66], [3.51, 7.34, 8.34], [4.76, 3.3, 5.17], [0.31, 7.0, 7.18], [4.04, 2.92, 2.62], [0.52, 2.34, 6.07], [6.49, 4.03, 6.75], [1.8, 4.56, 2.9], [7.56, 1.5, 7.98], [0.29, 7.19, 2.77], [6.45, 1.74, 3.99], [1.29, 6.04, 3.69], [5.84, 7.23, 3.98], [0.59, 9.49, 3.97], [0.35, 3.55, 2.32], [1.86, 5.19, 6.38], [3.96, 1.73, 3.89], [7.19, 7.85, 5.24], [3.58, 6.0, 4.81], [0.94, 8.52, 0.64], [3.04, 8.35, 0.4]]}}, "density": {"method": "It's an input.", "g_per_cm3": 1.95}, "pressure": {"method": "The static pressure at that density, in r²SCAN+rVV10 by our DFT code.", "known_error": "It was within 1.5 GPa of VASP's in 19 films. It depends on the quench, and isn't a prediction of a deposited film's stress.", "caution": "Some of these results are doubtful; see the notes after them.", "gpa": 13.7, "notes_on_the_results": {"caution": ["At this density the quenched network is strongly compressed, so the values below aren't those of a film that is free of stress."]}}, "thermal_conductivity": {"method": "Calculated by the harmonic theory of Allen and Feldman, in r²SCAN+rVV10 without spin, by our plane-wave PAW DFT code. That relaxed the cell's atoms again at its volume, to 0.003 eV/Å, and found its force constants by perturbation theory, at 500 eV and the k-point (¼, ¼, ¼). They were interpolated to 4×4×4 wavevectors. The long-ranged forces of the Born charges are left out in this cell, where the filled and empty levels at that k-point, which may be a defect's, lie within 0.5 eV, and the levels there are smeared by 0.05 eV. A mode's diffusivity sums its couplings to the others by the heat flux, and we gave that sum's delta function a Gaussian's standard deviation of 2.5 meV, which is four spacings of the lower half of the modes. The modes have Bose–Einstein statistics, and the structure is frozen at every temperature. Anharmonicity, the long free paths of sound waves, any electrons' heat and a film's interfaces are left out.", "known_error": "It failed its check, and can read far too low. For 17 films of silicon nitride, silicon and carbon at room temperature, it gave a median 0.7 of the measured value, and 0.4 to 1.0 for eight in ten. It told them apart no better than one constant does. Hydrogenated silicon came out at a third of the measured value, and a bulk diamond-like carbon at under a tenth. Three carbon films read 0.8 to 1.5 at room temperature, and 0.4 to 0.9 at 100 K.", "cautions": ["Some of these results are doubtful; see the notes after them."], "at_300_k_w_per_m_k": 1.07, "along_x_y_and_z_at_300_k_w_per_m_k": [1.09, 1.09, 1.03], "by_temperature_w_per_m_k": {"100 K": 0.386, "150 K": 0.608, "200 K": 0.792, "250 K": 0.944, "300 K": 1.07, "400 K": 1.27, "500 K": 1.41, "600 K": 1.5}, "notes_on_the_results": {"cautions": ["In this cell, halving or doubling the Gaussian changes the value at 100 K by 13%."]}}, "notes_on_the_results": {"remarks": ["1 of the 6 melts ended with crystallites or stacked layers, and is left out."]}, "run_times": ["r²SCAN+rVV10 relaxation, perturbation theory and Allen–Feldman sums in our DFT code (149 atoms): 590 s on 16 vCPUs (AMD EPYC)."]}